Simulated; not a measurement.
{"formula": "C14H8F12FeP2", "space_group": "C2/c", "property": "Bader charges", "method": {"name": "r²SCAN+rVV10, with Bader's analysis of the density", "program": "our DFT code", "known_error": "In our tests on over 100 crystals, our DFT code's and VASP's mean charges of an element differed by 0.01 e in the median, and by about 0.3 e at most, in perchlorates, where our DFT code's match a calculation with all the electrons."}, "notes": ["Sites are numbered by element in the order of the structure's list, and are given only where an element's atoms differ by 0.05 e or more.", "A Bader charge is not an oxidation state: in a salt it's usually smaller, and in an alloy it also counts how the atoms share the space.", "Our own script averages the atoms' charges, and gives any maximum of the density on a bond between two like atoms of a non-metal or metalloid to those atoms.", "The remaining notes are on the crystal's structure and ground state.", "In a crystal of molecules, the gap in r²SCAN+rVV10 was typically 35 to 45% narrower than by G₀W₀ in our tests."], "caution": "The crystal's structure or ground state is in some doubt; see the notes after the results.", "structure": {"cell": {"a": 17.352, "b": 9.496, "c": 12.21, "beta": 126.89}, "sites": [["Fe", "4e", 0, 0.2347, 0.25], ["C", "8f", 0.0431, 0.2522, 0.9573], ["C", "8f", 0.1089, 0.1989, 0.2369], ["C", "8f", 0.1109, 0.3428, 0.2758], ["C", "8f", 0.1181, 0.1099, 0.3401], ["C", "8f", 0.1219, 0.3413, 0.4008], ["C", "8f", 0.1268, 0.1988, 0.4406], ["C", "8f", 0.2338, 0.1777, 0.1669], ["P", "8f", 0.1085, 0.1207, 0.1031], ["H", "8f", 0.1039, 0.4351, 0.2193], ["H", "8f", 0.119, -0.0038, 0.3399], ["H", "8f", 0.1238, 0.433, 0.4544], ["H", "8f", 0.1332, 0.1638, 0.5298], ["F", "8f", 0.0491, 0.2115, 0.634], ["F", "8f", 0.0408, 0.3862, -0.0093], ["F", "8f", 0.0834, 0.2538, 0.8914], ["F", "8f", 0.2034, 0.379, 0.7075], ["F", "8f", 0.2505, 0.1822, 0.8209], ["F", "8f", 0.243, 0.3718, 0.9129]], "relaxed_in": "r²SCAN+rVV10", "starting_structure": "a measured one from the Crystallography Open Database"}, "values": {"mean_charges_e": {"Fe": 0.84, "C": 0.22, "P": 1.67, "H": 0.11, "F": -0.67}, "charges_of_unlike_sites_e": {"C1": 1.42, "C2": -0.79, "C3": -0.13, "C4": -0.15, "C5": -0.12, "C6": -0.13, "C7": 1.42}, "mean_basin_volumes_Å3": {"Fe": 10.4, "C": 9.1, "P": 17.0, "H": 6.2, "F": 14.7}}, "ground_state": {"method": "r²SCAN+rVV10", "program": "our DFT code", "energy_above_hull_meV_per_atom": 457, "magnetic_order": "none"}, "notes_on_the_results": {"notes": ["The remaining notes are on the crystal's structure and ground state.", "The crystal's relaxation moved far from the starting structure.", "Its volume ends 8% smaller than in the measured structure from which it began. The calculation leaves out thermal and zero-point expansion."]}, "run_times": {"this_property": ["Our DFT code, r²SCAN+rVV10 single point with Bader charges (74 atoms, 48 k-points): 1.7 min on 16 vCPUs (Intel Xeon)."]}}